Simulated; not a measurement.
{"formula": "SrAu3Ge", "space_group": "P4/nmm", "property": "surface energy and work function", "of": {"face": "(2 0 1)", "termination": "Ge, with Au at 0.26 Å beneath it as cut"}, "method": {"name": "r²SCAN on a slab", "program": "dft", "known_error": "In our r²SCAN tests, work functions were 0.2 eV too low on average and up to 0.7 (37 faces of 16 crystals), and five elements' mean surface energies within 21% of measurement; compounds' are untested."}, "notes": ["The surface stress is rough: in our test on one face of a metal, it went from 0.8 to 1.9 N/m with the mesh and the thickness.", "The cut breaks 14.9 Sr–Au (3.30 to 3.57 Å), 9.9 Au–Au (2.87 to 3.15 Å), 5.0 Au–Ge (2.57 Å) and 5.0 Sr–Ge (3.49 Å) bonds per nm², for the two new faces together.", "The slab is bare and stoichiometric. A learned potential (PET-OMat) chose its cut and starting positions, from which r²SCAN relaxed it. A reconstruction may have been missed, and no other thickness was tried.", "The values leave out spin–orbit coupling."], "values": {"surface_energy_J_per_m2": 0.62, "work_function_eV": 3.77, "tensile_surface_stress_averaged_over_directions_N_per_m": 0.6, "outer_atoms_move_out_from_slab_middle_A": {"Ge": 0.01}}, "structure": {"origin_choice": 2, "cell": {"a": 6.306, "c": 5.568}, "sites": [["Sr", "2a", 0.75, 0.25, 0], ["Au", "2c", 0.25, 0.25, 0.1756], ["Au", "4e", 0, 0, 0.5], ["Ge", "2c", 0.25, 0.25, 0.7309]], "relaxed_in": "r²SCAN", "starting_structure": "a measured one from the Crystallography Open Database", "slab": {"atoms": 40, "thickness_A": 11.0, "surface_cell": {"a": 6.31, "b": 12.8, "gamma": 90.0}}}, "ground_state": {"method": "r²SCAN", "program": "dft", "energy_above_hull_meV_per_atom": 0, "magnetic_order": "none"}, "run_times": {"this_property": ["The learned potential PET-OMat, first guess at the structure, which DFT may not use (10 atoms): 9 s on 4 vCPUs (AMD EPYC).", "The learned potential PET-OMat, screening and relaxations of candidate slabs, 3 runs (at most 112 atoms): from 56 s (1 face) to 6.6 min (12 faces) on 16 vCPUs (AMD EPYC), summing to 8.8 min.", "r²SCAN relaxation in a fixed cell, 5 runs (cell with vacuum): from 35 s (20 atoms, 42 k-points, 5 steps) to 2.0 min (60 atoms, 25 k-points, 5 steps) on 16 vCPUs (AMD EPYC), summing to 6.8 min.", "r²SCAN single point, 9 runs: from 15 s (10 atoms, 990 k-points) to 1.8 min (60 atoms, 49 k-points, cell with vacuum) on 16 vCPUs (AMD EPYC), summing to 7.0 min.", "Together these used 6.0 vCPU-hours.", "These runs were for 5 cuts of its faces together."]}}